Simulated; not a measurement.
{"property": "core-level binding energies and their shifts (XPS)", "surface": "AlN(0001), with three F for every four top Al atoms", "species": "WF6 (tungsten hexafluoride), adsorbed whole. Its W is bonded to 1 F of the surface; 2 of its F are each bonded to 1 Al of the surface. Within the slab 5 Al–F bonds opened and 3 Al–F bonds formed.", "structure_from": "r²SCAN+rVV10 in our DFT code relaxed it, after a search with a learned potential. It's the lowest structure found in which the adsorbate stays whole, and its reactions, which may lead lower, weren't searched for. In that functional it lies at -2.32 eV from the clean slab and the free adsorbate.", "series": ["Core levels after adsorption of WF6 on F-ended (0001) faces of semiconductors, changing the compound", "Core levels after adsorption of WF6 on AlN(0001), changing how the surface is ended"], "slab": "The slab was cut from the bulk crystal, with 4 bilayers, and H on three in four of the back's N atoms, which fills its bands. The lowest 2 bilayers and those H are held. The top's arrangement is the lowest in DFT of several that annealing with the learned potential PET-MAD-S proposed. Here its cell has 48 N, 48 Al, 9 H, 15 F and W in all, on 1.00 nm², which makes 1.00 of the added species per nm². The slab is undoped, so the field of the crystal's spontaneous polarisation isn't screened by carriers. Its lowest empty level lies at its back, which narrows its gap and can take an adsorbate's electron. In the pattern that was calculated for this cell, two F in three lean into uneven bridges.", "definition": "A binding energy is the energy that takes one electron out of that atom's core shell, with the other electrons relaxed and the nuclei held, as in the main line of an X-ray photoelectron spectrum (XPS). It counts from the clean face's vacuum level, with the substrate's own lines held where they are on the clean face, as spectra are aligned in practice. A measured spectrum counts from the sample's Fermi level, and so lies several eV lower, so it's the distances between the lines here, the substrate's included, that compare with one. A shift is this line less the other, so that a positive one is a higher binding energy. Its initial-state part is the change in the depth of the shell's Kohn–Sham level without a hole, and its final-state part is the rest, which is negative where the hole is better screened. Satellites, multiplets and vibrations are left out.", "method": "Plane-wave PAW DFT in VASP 6.6.1, in r²SCAN, HSE06 and PBEsol, all on that one structure, with a cutoff of 450 eV, real-space projectors, Gaussian smearing of 0.05 eV, the Γ point, and the Coulomb kernel cut off across the vacuum. The PAW files are N_GW, Al_GW, H, F and W_sv_GW. Each energy is the difference of two self-consistent total energies, with and without the hole (ΔSCF). The hole is spherical and has no spin, and the rest of the core is frozen. The runs have no spin. The electron leaves the slab. Our own classical correction turns the thin slab, with a hole in every cell, into a thick solid with one hole. It treats the hole as a charge in a layered dielectric (after Komsa and Pasquarello, Phys. Rev. Lett. 110, 095505, 2013), whose permittivity is the slab's own answer to a field in r²SCAN. With a hole the bands' fillings are held, with few or no empty bands, so VASP's warnings of too few bands and of their order are expected. The energy is minimised until a step gains under 3 meV, or for at most 16 steps (twice, if those still gain over 30), in PBEsol from the ground state's orbitals, and then in each other functional from the last one's. That aims at the state which grows out of the ground state, though where the hole pulls an empty level down, electrons can drift into it. Charges are Bader's, from critic2, and count the hole's own. They're only a rough guide to a shift, since a hole makes its atom's basin swell, and the border between two atoms of one element moves easily. So a species' gain of Bader electrons overstates what the hole draws from the slab, most of all where its atom is bonded to the surface. A bond here is a distance within about 0.4 Å of the sum of two covalent radii.", "scale": "The calculation gives only differences, so each functional is made to match one measured line of each element, which no shift depends on: W 4f7/2 at 31.4 eV from the Fermi level in tungsten (as given by the X-Ray Data Booklet), with HSE06 made to match r²SCAN on a smaller cell of it; F 1s at 694.31 eV in HF gas (as given by Beach, 1985); Al 2p3/2 at 72.7 eV from the Fermi level in aluminium (as given by Preobrajenski et al., 2021), with HSE06 made to match r²SCAN on AlCl3 gas instead; N 1s at 405.52 eV in NH3 gas (as given by Jana and Herbert, 2023). ", "known_errors": "Our lab check was on OH, water and small molecules on oxides, half of them on TiO₂. r²SCAN missed 14 measured shifts between two lines of one element in one sample by 0.30 eV on average, or 11% of their mean size (HSE06 by 0.31 eV and PBEsol by 0.29 eV), and by 1.1 at most, and had the right sign in 14 of the 14 of 0.2 eV or more. It missed 4 distances between lines of unlike elements by 0.34 eV on average, or 0.16% (HSE06 by 0.26 eV and PBEsol by 0.53 eV), and by 0.5 at most. That met our own marks. It had no case like this one, with such a species on this sort of substrate, so these values' errors may be larger. A transition metal's own line in a compound is less sure: r²SCAN missed 6 measured shifts of Ti, Cr, Fe and Co between gases by 0.45 eV on average, or 18% (HSE06 by 0.30 eV). The scale of W and Al is set in a metallic crystal, and carries over to other materials less well. On such scales r²SCAN's binding energies of gases were off from measurements by -0.1 to +0.1 eV for Sn, -1.2 to -0.3 eV for Ti, -1.1 to -0.3 eV for Cr, +0.3 to +0.4 eV for Fe and +0.2 to +0.9 eV for Co (at most 0.3%), and no other element was tested. A distance between such a line and another element's has that error too, and shifts between like compounds should be surer. On the molecules by which we chose the PAW files, r²SCAN's shifts differed on average from those of all-electron PySCF, whose whole core relaxes, by 0.07 eV for W (1%; 4 molecules; 0.03 eV in the final-state part alone), 0.03 eV for F (3%; 8 molecules; 0.01 eV in the final-state part alone), 0.15 eV for Al (6%; 6 molecules; 0.09 eV in the final-state part alone) and 0.04 eV for N (1%; 8 molecules; 0.02 eV in the final-state part alone). In tests on a few insulators and semiconductors, a line moved by 0.03 eV on average and 0.16 at most with the holes twice as far apart, at the same coverage (21 holes, in PBEsol); by 0.03 eV on average and 0.10 at most with a thicker slab (9 holes, in PBEsol); by 0.01 eV on average and 0.08 at most with a finer k-mesh (15 holes, in PBEsol); by 0.03 eV on average and 0.13 at most with a cutoff of 600 eV and exact projectors (9 holes, in r²SCAN). Between our thin slabs of one compound, the distance of the substrate's own lines from each other varies by up to about 0.4 eV (0.7 in SrTiO₃). No shift of a surface species from a free molecule was checked against measurements, and such a one also has the error of the face's vacuum level. The lines are for this coverage, and include the field of the species in the other cells. In three PBEsol tests outside metals, a quarter of the coverage moved a line by 0.14 to 0.37 eV, or 14 to 27% of the species' change to the vacuum level. A line also depends on its structure: bonds 0.02 Å shorter moved one molecule's Hf 4f by 0.22 eV.", "not_calculated": "The lines of 1 further sort of atom in or beside the species.", "substrate": {"about": "Its own lines are of a hole on one atom near the clean slab's middle, which is only 5 Å under its outermost atoms, moved by their initial-state shifts to the mean of that element's atoms there.", "doubt": "This polar slab has a field of its own, which tilted the inner levels by about 0.38 eV a bilayer in a PBEsol test of one ending. That lowers the top's lines against the substrate's own by roughly 0.55 eV, which isn't taken out, and can be most of a shift.", "binding_energy_eV": {"Al 2p3/2": {"r²SCAN": 80.04, "HSE06": 80.06, "PBEsol": 79.88}, "N 1s": {"r²SCAN": 403.33, "HSE06": 403.48, "PBEsol": 403.47}}, "standard_deviation_of_those_atoms'_levels_in_r²SCAN_eV": {"Al": 0.25, "N": 0.09}, "electronic_permittivity_in_the_slab's_middle_in_r²SCAN": 4.3, "change_of_the_vacuum_level_from_the_clean_face's_in_r²SCAN_eV": 0.2}, "lines": [{"line": "W 4f7/2", "atom": "W1", "which_is": "W in WF6, bonded to 6 F, and to F of the surface", "atoms_like_it_with_itself": 1, "bond_lengths_ang": {"F": [1.8, 1.8, 1.8, 1.83, 2.07, 2.08], "surface F": [2.07]}, "height_over_the_clean_face's_outermost_heavy_atom_ang": 1.4, "rerun": "So r²SCAN and HSE06 were run again from r²SCAN's own ground state, which stops sooner, with less of that transfer, and those are the values here. Where a transfer is real, the first value may be the better one. PBEsol's correction for the images takes the new dipole too. At first r²SCAN gave 44.60 eV.", "doubt": "Its energy was slow to settle, probably as electrons drifted into a level that the hole pulls down. So every functional's value may include some or all of that transfer, and a measured line may be split, or lie higher. The functionals differ by over 1 eV, which is far more than usual.", "binding_energy_eV": {"r²SCAN": 44.91, "PBEsol": 44.22}, "shifts": [{"from": "free WF6's W bonded to 6 F", "eV": {"r²SCAN": -0.96, "PBEsol": -0.96}, "initial-state_part_in_r²SCAN_eV": 1.4, "final-state_part_in_r²SCAN_eV": -2.36}], "in_r²SCAN": {"bader_charge_without_and_with_the_hole_e": [3.4, 3.18], "species'_gain_of_bader_electrons_with_the_hole": 0.65, "correction_for_the_hole's_images_already_included_eV": 3.2}}, {"line": "F 1s", "atom": "F2", "which_is": "F in WF6, bonded to W, and to Al of the surface", "atoms_like_it_with_itself": 2, "bond_lengths_ang": {"W": [2.08], "surface Al": [1.82]}, "height_over_the_clean_face's_outermost_heavy_atom_ang": 0.0, "binding_energy_eV": {"r²SCAN": 693.36, "HSE06": 693.36, "PBEsol": 693.21}, "shifts": [{"from": "free WF6's F bonded to W", "eV": {"r²SCAN": -0.04, "HSE06": -0.09, "PBEsol": -0.13}, "initial-state_part_in_r²SCAN_eV": 0.86, "final-state_part_in_r²SCAN_eV": -0.9}], "in_r²SCAN": {"bader_charge_without_and_with_the_hole_e": [-0.78, -0.04], "species'_gain_of_bader_electrons_with_the_hole": 0.13, "range_of_the_like_atoms'_initial-state_shifts_from_this_one_eV": [0.0, 0.09], "correction_for_the_hole's_images_already_included_eV": 3.38}}, {"line": "F 1s", "atom": "F3", "which_is": "F in WF6, bonded to W", "atoms_like_it_with_itself": 1, "bond_lengths_ang": {"W": [1.83]}, "height_over_the_clean_face's_outermost_heavy_atom_ang": 3.3, "rerun": "So r²SCAN and HSE06 were run again from r²SCAN's own ground state, which stops sooner, with less of that transfer, and those are the values here. Where a transfer is real, the first value may be the better one. PBEsol's correction for the images takes the new dipole too. At first r²SCAN gave 692.61 eV.", "doubt": "Its energy was slow to settle, probably as electrons drifted into a level that the hole pulls down. So every functional's value may include some or all of that transfer, and a measured line may be split, or lie higher. ", "binding_energy_eV": {"r²SCAN": 692.82, "HSE06": 692.89, "PBEsol": 692.74}, "shifts": [{"from": "free WF6's F bonded to W", "eV": {"r²SCAN": -0.58, "HSE06": -0.56, "PBEsol": -0.6}, "initial-state_part_in_r²SCAN_eV": 0.71, "final-state_part_in_r²SCAN_eV": -1.29}], "in_r²SCAN": {"bader_charge_without_and_with_the_hole_e": [-0.52, 0.08], "species'_gain_of_bader_electrons_with_the_hole": 0.25, "correction_for_the_hole's_images_already_included_eV": 3.77}}, {"line": "F 1s", "atom": "F4", "which_is": "F in WF6, bonded to W", "atoms_like_it_with_itself": 3, "bond_lengths_ang": {"W": [1.8]}, "height_over_the_clean_face's_outermost_heavy_atom_ang": 1.8, "rerun": "So r²SCAN and HSE06 were run again from r²SCAN's own ground state, which stops sooner, with less of that transfer, and those are the values here. Where a transfer is real, the first value may be the better one. PBEsol's correction for the images takes the new dipole too. At first r²SCAN gave 693.15 eV.", "doubt": "Its energy was slow to settle, probably as electrons drifted into a level that the hole pulls down. So every functional's value may include some or all of that transfer, and a measured line may be split, or lie higher. ", "binding_energy_eV": {"r²SCAN": 693.29, "HSE06": 693.36, "PBEsol": 693.21}, "shifts": [{"from": "free WF6's F bonded to W", "eV": {"r²SCAN": -0.1, "HSE06": -0.1, "PBEsol": -0.13}, "initial-state_part_in_r²SCAN_eV": 1.26, "final-state_part_in_r²SCAN_eV": -1.36}], "in_r²SCAN": {"bader_charge_without_and_with_the_hole_e": [-0.48, 0.09], "species'_gain_of_bader_electrons_with_the_hole": 0.2, "correction_for_the_hole's_images_already_included_eV": 3.65}}, {"line": "Al 2p3/2", "atom": "Al5", "which_is": "surface Al bonded to 3 N, and to F of the species", "atoms_like_it_with_itself": 2, "bond_lengths_ang": {"N": [1.85, 1.86, 1.88], "species F": [1.81]}, "height_over_the_clean_face's_outermost_heavy_atom_ang": -1.8, "binding_energy_eV": {"r²SCAN": 80.54, "HSE06": 80.59, "PBEsol": 80.34}, "shifts": [{"from": "the substrate's own line", "eV": {"r²SCAN": 0.5, "HSE06": 0.53, "PBEsol": 0.46}, "initial-state_part_in_r²SCAN_eV": 0.22, "final-state_part_in_r²SCAN_eV": 0.28}], "in_r²SCAN": {"bader_charge_without_and_with_the_hole_e": [2.43, 2.77], "range_of_the_like_atoms'_initial-state_shifts_from_this_one_eV": [0.0, 0.18], "correction_for_the_hole's_images_already_included_eV": 3.08}}, {"line": "F 1s", "atom": "F6", "which_is": "surface F bonded to Al, and to W of the species", "atoms_like_it_with_itself": 1, "bond_lengths_ang": {"Al": [1.81], "species W": [2.07]}, "height_over_the_clean_face's_outermost_heavy_atom_ang": 0.0, "binding_energy_eV": {"r²SCAN": 693.46, "HSE06": 693.46, "PBEsol": 693.31}, "in_r²SCAN": {"bader_charge_without_and_with_the_hole_e": [-0.78, -0.04], "correction_for_the_hole's_images_already_included_eV": 3.38}}, {"line": "Al 2p3/2", "atom": "Al7", "which_is": "surface Al bonded to F and 3 N", "atoms_like_it_with_itself": 2, "bond_lengths_ang": {"F": [1.65], "N": [1.91, 1.91, 1.92]}, "height_over_the_clean_face's_outermost_heavy_atom_ang": -1.7, "binding_energy_eV": {"r²SCAN": 79.7, "HSE06": 79.73, "PBEsol": 79.53}, "shifts": [{"from": "the substrate's own line", "eV": {"r²SCAN": -0.34, "HSE06": -0.33, "PBEsol": -0.35}, "initial-state_part_in_r²SCAN_eV": -0.77, "final-state_part_in_r²SCAN_eV": 0.43}], "in_r²SCAN": {"bader_charge_without_and_with_the_hole_e": [2.43, 2.78], "correction_for_the_hole's_images_already_included_eV": 3.08}}, {"line": "Al 2p3/2", "atom": "Al8", "which_is": "surface Al bonded to 3 N and F", "atoms_like_it_with_itself": 1, "bond_lengths_ang": {"N": [1.86, 1.87, 1.91], "F": [1.93]}, "height_over_the_clean_face's_outermost_heavy_atom_ang": -1.8, "binding_energy_eV": {"r²SCAN": 80.93, "HSE06": 80.99, "PBEsol": 80.72}, "shifts": [{"from": "the substrate's own line", "eV": {"r²SCAN": 0.89, "HSE06": 0.93}, "initial-state_part_in_r²SCAN_eV": 0.61, "final-state_part_in_r²SCAN_eV": 0.28}], "in_r²SCAN": {"bader_charge_without_and_with_the_hole_e": [2.43, 2.69], "correction_for_the_hole's_images_already_included_eV": 3.04}}, {"line": "F 1s", "atom": "F9", "which_is": "surface F bonded to Al", "atoms_like_it_with_itself": 5, "bond_lengths_ang": {"Al": [1.65]}, "height_over_the_clean_face's_outermost_heavy_atom_ang": 0.0, "binding_energy_eV": {"r²SCAN": 690.15, "HSE06": 690.09, "PBEsol": 690.14}, "in_r²SCAN": {"bader_charge_without_and_with_the_hole_e": [-0.85, 0.0], "range_of_the_like_atoms'_initial-state_shifts_from_this_one_eV": [0.0, 0.39], "correction_for_the_hole's_images_already_included_eV": 3.27}}], "agreement_of_the_functionals": {"shifts_whose_sign_they_agree_on": 5, "shifts_whose_sign_they_disagree_on": 0, "other_shifts_within_0.1_eV_of_zero_in_one_or_more": 2, "their_mean_span": "0.07 eV, or 13% of the shifts' mean size"}, "clean_face's_top_atoms'_binding_energies_in_r²SCAN_eV": ["F bonded to Al, 0.0 Å deep: 690.78", "Al bonded to 3 N and 2 F, 1.7 Å deep: 81.33", "F bonded to 2 Al, 0.5 Å deep: 692.13", "Al bonded to F and 3 N, 1.7 Å deep: 80.08", "Al bonded to F and 3 N, 1.8 Å deep: 80.69"], "structure": {"about": "In Å, with z along the outward normal. The atoms with lines are numbered, and the rest of the species and the slab's nearest atoms follow.", "cell_ang": [[10.752, 0.0, 0.0], [-5.376, 9.311, 0.0], [0.0, 0.0, 25.0]], "atoms": ["W1 0.00 0.00 0.00", "F2 0.75 1.30 -1.44", "F3 -0.05 -0.08 1.83", "F4 -0.87 1.53 0.35", "Al5 -1.73 0.13 -3.26", "F6 0.77 -1.22 -1.48", "Al7 0.94 -4.53 -3.11", "Al8 -1.87 -6.04 -3.24", "F9 -4.28 -1.44 -1.47", "F -0.89 -1.54 0.23", "F -1.44 0.06 -1.48", "F 1.76 0.01 0.35", "Al -4.40 -1.45 -3.11", "F 0.89 -4.42 -1.46", "Al 0.97 -1.43 -3.26", "Al 0.96 1.67 -3.20", "N -2.61 -1.41 -3.79", "N -2.58 -4.47 -3.94", "N -2.63 1.68 -3.76", "N -2.64 -7.65 -3.80", "N 0.07 0.13 -3.81", "N -0.02 -6.09 -3.70", "N 0.08 -2.96 -3.79", "N 2.73 -4.55 -3.77", "F -3.31 -5.73 -1.98", "F -1.48 3.23 -1.51", "F 3.53 0.34 -1.52", "F -1.85 -3.19 -1.58", "Al -4.30 -4.63 -3.23", "N -5.27 -3.06 -3.70", "N -5.31 0.10 -3.76", "Al -2.63 1.68 -5.66", "Al -2.63 -1.43 -5.67", "N -1.73 0.13 -6.28", "Al 0.07 0.12 -5.70", "Al -2.62 -7.65 -5.68"]}, "run_times": ["the ground state of a slab in VASP, in PBEsol and then r²SCAN and then HSE06, with its answer to a field (121 atoms): 1,064 s on 16 vCPUs (AMD EPYC).", "a core hole of a slab in VASP, in PBEsol and then r²SCAN and then HSE06, 9 runs (121 atoms): 595 to 1,094 s each on 16 vCPUs (AMD EPYC, Intel Xeon).", "a core hole of a slab in VASP, in r²SCAN and then HSE06, 3 runs (121 atoms): 839 to 941 s each on 16 vCPUs (AMD EPYC, Intel Xeon)."]}